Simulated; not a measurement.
{"formula": "CsCdInTe3", "space_group": "C2/c", "property": "an insulator's band gap by Slater's half-occupation idea, a semilocal stand-in for GW", "method": {"name": "the DFT-1/2 method, starting from the crystal as relaxed in r²SCAN+rVV10", "program": "VASP 6.6.1; Quantum ESPRESSO 7.5 for the free atoms' tabulated potentials", "run_in": "PBEsol-1/2", "in_general": "Ferreira, Marques and Teles's method (2008) adds to PBEsol the change in an atom's potential on losing half an electron, cut off to give the widest gap. It is self-consistent, without spin–orbit coupling. Against Tran and Blaha's measured gaps (2017), ours average 0.3 eV too wide for 32 semiconductors (at worst 1.0), and too narrow for five wide-gap oxides (0.5), seven wide-gap halides (1.0), and copper(I) oxide and halides (0.9). Quantum ESPRESSO's atomic code gives that change in the potential, and VASP the levels. Our own scripts trim the change, add it to the PAW data, choose the shells and radii, and find the band edges.", "caveats": ["Its base functional and its rule for d shells were kept here partly because the alternatives overshot measured gaps further, and this crystal may have been among those compared."]}, "values": {"band_gap_in_PBEsol-1/2_in_eV": 2.17, "excess_of_the_least_direct_gap_over_the_band_gap_in_PBEsol-1/2_in_eV": 0}, "structure": {"cell": {"a": 12.591, "b": 12.591, "c": 24.51, "beta": 97.37}, "sites": [["Cs", "8f", 0.0814, 0.312, 0.0769], ["Cs", "8f", 0.1679, 0.0628, 0.4232], ["Cd", "4e", 0, 0.4394, 0.25], ["Cd", "4e", 0, 0.9353, 0.25], ["Cd", "8f", 0.2479, 0.3126, 0.75], ["In", "8f", 0.0321, 0.3127, 0.8785], ["In", "8f", 0.2181, 0.0626, 0.6218], ["Te", "8f", 0.0753, 0.1877, 0.5509], ["Te", "8f", 0.097, 0.0727, 0.1792], ["Te", "8f", 0.1179, 0.4482, 0.6791], ["Te", "8f", 0.1324, 0.3021, 0.3208], ["Te", "8f", 0.1532, 0.1771, 0.8209], ["Te", "8f", 0.1746, 0.4376, 0.9492]], "relaxed_in": "r²SCAN+rVV10", "starting_structure": "a measured one from the Crystallography Open Database"}, "notes_on_the_results": {"notes": ["Band gap in PBEsol-1/2, by VASP, on the structure that r²SCAN+rVV10 gave: 2.17 eV, direct, at Γ.", "In plain PBEsol, the valence top's projection on the atoms' orbitals is 87% Te p. Half an electron was taken from Te 5p.", "The radius was scanned on a coarser k-mesh, where plain PBEsol gives a gap of 1.23 eV. With Te 5p's potential cut off at 1.81, 2.12 and 2.47 Å, the gap is 1.91, 2.14 and 2.09 eV, so 2.23 Å was taken, at the peak of a curve through those.", "With the correction, the projection is 88% Te p at the valence top, and 44% In s, 28% Te p and 16% Te s at the conduction bottom.", "Band gap in r²SCAN+rVV10 itself, by our DFT code in the ground state: 1.73 eV, direct, at Γ."]}, "run_times": {"this_calculation": ["VASP, PBEsol-1/2 ground state and band-edge search, with the coarser runs that choose the correction (48 atoms, 9 k-points): 2.6 h on 60 vCPUs (AMD EPYC)."]}}